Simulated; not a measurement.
{"formula": "Fe3ZnSb8", "space_group": "P2/m", "property": "plasma frequency and Fermi velocity", "method": {"name": "r²SCAN", "program": "The DFT code and BoltzTraP2 26.3.1", "known_error": "In our tests on 28 metals, its plasma frequencies missed the measured ones by 13% in the median and were mostly too high, most of all in the magnets Fe and FeSn, at 1.7 and 2.6 times the measured."}, "notes": ["BoltzTraP2 interpolated the bands from 560 irreducible k-points. The sums over the Fermi surface are at 300 K, without spin–orbit coupling. The plasma frequency is Drude's, unscreened. All electrons are taken to have one mean free path λ, which isn't calculated. Correlations that make electrons heavier are left out.", "These are the figures of the magnetic order that is given, and can change much with that order.", "The remaining notes are on the crystal's structure and ground state.", "r²SCAN puts the magnetic metals Cr, Fe and Co too low in energy beside many of their compounds, so one that has been made can seem unstable, most of all where that element is among its competing phases.", "r²SCAN can give a metal moments that are too large, or that the real one lacks, and can choose the wrong order."], "caution": "Some of these results are doubtful; see the notes after them.", "values": {"plasma_frequency_eV": 2.99, "rms_fermi_velocity_1e5_m_per_s": 4.89, "resistivity_times_mean_free_path_1e-16_ohm_m2": 28.9, "lowest_plasma_frequency_eV": 1.88, "highest_plasma_frequency_eV": 4.31, "resistivity_times_mean_free_path_along_best_axis_1e-16_ohm_m2": 15.0, "resistivity_times_mean_free_path_along_worst_axis_1e-16_ohm_m2": 67.9, "spin_polarisation_of_current_percent": 16}, "structure": {"cell": {"a": 5.786, "b": 3.441, "c": 13.227, "beta": 90.33}, "sites": [["Fe", "1a", 0, 0, 0], ["Fe", "2n", 0.4904, 0.5, 0.7547], ["Zn", "1c", 0, 0, 0.5], ["Sb", "2m", 0.1946, 0, 0.6918], ["Sb", "2m", 0.2079, 0, 0.1776], ["Sb", "2n", 0.3018, 0.5, 0.9302], ["Sb", "2n", 0.3335, 0.5, 0.4208]], "relaxed_in": "r²SCAN", "starting_structure": "a calculated one, made by putting other elements into a structure from the Materials Project or the Crystallography Open Database and relaxing it with the learned potential PET-OMat"}, "ground_state": {"method": "r²SCAN", "program": "dft", "energy_above_hull_meV_per_atom": 114, "magnetic_order": "ferrimagnetic"}, "notes_on_the_results": {"notes": ["Those differ slightly, which adds to the error of any difference between the runs, and can by itself fail a check.", "The plasma frequency is 4.31 eV along b, 2.20 at 17° from a and 1.88 at 17° from the normal to the ab plane, with a root mean square of 2.99.", "The resistivity times λ is 15.0 × 10⁻¹⁶ Ω m² along b, 44.4 at 16° from a and 67.9 at 16° from the normal to the ab plane, with a harmonic mean of 28.9.", "The mean plasma frequency is 2.28 eV for the majority spin and 1.94 eV for the minority spin, which add in squares. In these sums the two spins have 0.16 and 0.16 states per eV and atom, with root-mean-square velocities of 5.27 and 4.48 × 10⁵ m/s. With one relaxation time, the current's spin polarisation is 16%, in favour of the majority spin.", "The remaining notes are on the crystal's structure and ground state.", "Spin–orbit coupling takes the ground state's density of states at the Fermi level from 0.33 to 0.26 per eV per atom."]}, "run_times": {"this_property": ["r²SCAN single point with band energies, 6 runs (12 atoms, 336 k-points, spin-polarised): from 39 s (bands at 88 k-points) to 54 s (bands at 560 k-points) on 16 vCPUs (AMD EPYC), summing to 4.6 min.", "r²SCAN single point with band energies, 5 runs (12 atoms, 336 k-points, spin-polarised): from 92 s (bands at 88 k-points) to 5.0 min (bands at 222 k-points) on 16 vCPUs (AMD EPYC), summing to 16 min.", "r²SCAN single point with band energies, 3 runs (12 atoms, 336 k-points, spin-polarised): from 3.1 min (bands at 320 k-points) to 4.5 min (bands at 560 k-points) on 32 vCPUs (AMD EPYC), summing to 11 min.", "BoltzTraP2, band interpolation and Boltzmann transport, 3 runs (12 atoms, 19 bands): from 4 s (88 irreducible k-points) to 5 s (560 irreducible k-points) on 4 vCPUs (Intel Xeon), summing to 13 s.", "Together these used 11 vCPU-hours."]}}